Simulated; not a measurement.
{"formula": "TaRhAu2", "space_group": "Pmma", "property": "Bader charges", "method": {"name": "r²SCAN, with Bader's analysis of the density", "program": "our DFT code", "known_error": "In our tests on over 100 crystals, our DFT code's and VASP's mean charges of an element differed by 0.01 e in the median, and by about 0.3 e at most, in perchlorates, where our DFT code's match a calculation with all the electrons."}, "notes": ["A Bader charge is not an oxidation state: in a salt it's usually smaller, and in an alloy it also counts how the atoms share the space.", "Our own script averages the atoms' charges, and gives any maximum of the density on a bond between two like atoms of a non-metal or metalloid to those atoms.", "Electrons between the atoms, as in an electride, count as an atom's unless the density has a maximum there.", "The values leave out spin–orbit coupling."], "values": {"mean_charges_e": {"Ta": 1.56, "Rh": -0.9, "Au": -0.33}, "mean_basin_volumes_Å3": {"Ta": 13.1, "Rh": 17.1, "Au": 18.4}}, "structure": {"cell": {"a": 4.438, "b": 3.318, "c": 9.109}, "sites": [["Ta", "2e", 0.25, 0, 0.1349], ["Rh", "2f", 0.25, 0.5, 0.9131], ["Au", "2e", 0.25, 0, 0.6617], ["Au", "2f", 0.25, 0.5, 0.3905]], "relaxed_in": "r²SCAN", "starting_structure": "a calculated one from the Alexandria database"}, "ground_state": {"method": "r²SCAN", "program": "our DFT code", "energy_above_hull_meV_per_atom": 45, "magnetic_order": "none"}, "run_times": {"this_property": ["Our DFT code, r²SCAN single point with Bader charges (8 atoms, 640 k-points): 20 s on 4 vCPUs (AMD EPYC)."]}}